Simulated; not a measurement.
{"material": "amorphous B₆₉Mg₂₁Si₁₀ oxide", "nominal_atomic_percent": {"B": 28.22, "Mg": 8.59, "O": 59.1, "Si": 4.09}, "how_its_cells_were_made": "The learned potential PET-MAD-S 1.6 cooled 6 melts of about 99 atoms (starting temperature 2800 to 3400 K) at 77 to 94 K/ps, with its pressure corrected to DFT's, to 45% of their starting temperature, and then to 300 K in a few ps. VASP, in r²SCAN+rVV10 without spin, then relaxed each glass's atoms and volume at 0 K. Springs kept the hot anions from pairing. So fast a quench leaves more disorder than a real glass has, and the composition may really crystallise or unmix.", "caution": "Some of these results are doubtful; see the notes after them.", "cell": "Number 6 of 6. One cell's values scatter about the glass's.", "atoms_in_the_cell": {"B": 28, "Mg": 8, "O": 58, "Si": 4}, "structure": {"method": "A learned potential's quench, last relaxed in r²SCAN+rVV10 by our DFT code.", "cubic_cell_side_angstrom": 10.567, "positions_angstrom": {"B": [[1.53, 9.83, 9.03], [7.25, 3.86, 1.54], [9.14, 10.5, 4.59], [8.92, 6.39, 7.11], [5.05, 10.32, 4.14], [5.57, 7.98, 3.49], [5.68, 10.24, 1.71], [8.98, 8.78, 6.17], [3.62, 3.47, 9.12], [9.95, 3.36, 9.57], [3.32, 3.27, 0.97], [6.6, 6.6, 7.99], [4.28, 8.05, 1.46], [7.04, 4.36, 4.21], [1.96, 1.56, 1.97], [4.81, 3.96, 4.79], [7.19, 1.53, 1.04], [1.96, 8.47, 0.59], [0.78, 9.58, 4.09], [4.92, 3.07, 7.12], [9.08, 3.0, 0.66], [5.03, 0.59, 6.49], [5.04, 7.2, 9.8], [1.53, 5.71, 4.15], [2.23, 8.36, 7.13], [8.85, 8.46, 0.1], [2.71, 3.56, 3.36], [8.45, 2.31, 4.33]], "Mg": [[0.83, 2.05, 4.6], [0.34, 0.25, 7.19], [4.96, 5.44, 2.03], [8.45, 7.18, 4.03], [10.34, 0.59, 0.38], [7.73, 5.59, 10.14], [3.03, 7.8, 4.27], [9.76, 4.69, 3.47]], "O": [[4.96, 8.95, 4.35], [4.85, 0.65, 5.15], [8.44, 7.35, 10.24], [5.66, 4.66, 3.92], [6.55, 2.68, 1.43], [3.45, 4.02, 2.12], [4.58, 3.81, 8.22], [1.14, 1.94, 6.54], [8.67, 9.23, 4.87], [10.53, 0.13, 4.58], [1.51, 4.35, 3.62], [10.44, 3.22, 8.35], [3.53, 8.14, 6.69], [2.21, 2.17, 3.21], [9.67, 6.51, 2.54], [8.0, 5.26, 4.29], [4.65, 8.28, 9.07], [4.57, 6.93, 0.48], [7.27, 2.99, 4.25], [6.81, 7.75, 3.34], [0.1, 8.8, 3.19], [5.36, 3.75, 6.03], [8.68, 3.81, 9.92], [2.95, 8.5, 1.51], [8.52, 1.66, 0.66], [2.41, 6.12, 5.21], [4.91, 1.71, 7.26], [1.95, 9.38, 4.64], [1.7, 6.69, 3.07], [1.29, 7.42, 7.1], [1.66, 4.57, 6.99], [2.47, 2.85, 8.74], [6.7, 5.03, 1.23], [5.37, 10.01, 7.16], [5.99, 6.34, 9.23], [8.25, 0.93, 4.46], [6.06, 7.44, 7.08], [8.7, 7.41, 6.19], [0.64, 0.24, 9.19], [9.48, 9.56, 7.09], [10.08, 5.78, 7.26], [4.52, 7.27, 2.82], [8.66, 3.78, 1.77], [10.45, 2.86, 0.2], [5.27, 9.05, 1.28], [7.81, 5.98, 7.89], [3.87, 3.84, 10.42], [3.58, 3.57, 4.5], [6.58, 0.34, 0.92], [9.22, 9.57, 0.51], [0.8, 7.8, 0.86], [5.34, 0.27, 2.92], [2.73, 2.06, 0.92], [9.67, 2.86, 4.26], [0.21, 5.83, 4.88], [1.03, 0.63, 1.84], [2.13, 9.05, 9.95], [1.94, 9.61, 7.68]], "Si": [[1.33, 3.14, 7.61], [0.4, 7.41, 2.39], [1.0, 5.95, 6.36], [4.89, 8.52, 7.47]]}}, "density": {"method": "The volume that VASP's r²SCAN+rVV10 gave after the learned potential's quench.", "known_error": "It was 4% from the measured density (root mean square) in 45 oxide glasses and dense films.", "g_per_cm3": 2.16}, "thermal_conductivity": {"method": "Calculated by the harmonic theory of Allen and Feldman, in r²SCAN+rVV10 without spin, by our plane-wave PAW DFT code. That relaxed the cell's atoms again at its volume, to 0.003 eV/Å, and found its force constants by perturbation theory, at 500 eV and Γ. They were interpolated to 4×4×4 wavevectors, with the long-ranged forces of the Born charges. A mode's diffusivity sums its couplings to the others by the heat flux, and we gave that sum's delta function a Gaussian's standard deviation of 1.9 meV, which is four spacings of the lower half of the modes. The modes have Bose–Einstein statistics, and the structure is frozen at every temperature. Anharmonicity, the long free paths of sound waves, any electrons' heat and a film's interfaces are left out.", "known_error": "It usually reads low, and it failed its check on films. For about 55 bulk oxide glasses at room temperature, it gave a median 0.8 of the measured value, and 0.65 to 1.1 for eight in ten. About a quarter of those were measured as diffusivities, which we multiplied by our own heat capacities. For 19 oxide and nitride films the median was 0.8 too, but that range was 0.5 to 1.6, and it predicted the changes between one laboratory's films no better than assuming none. In–Zn and In–Ga–Zn oxides read 0.45 to 0.75, and no oxide of Hf or Zr could be checked. Other temperatures are nearly unchecked, and the cold values can be much lower still, as Si₃N₄'s was at 100 K.", "at_300_k_w_per_m_k": 0.735, "along_x_y_and_z_at_300_k_w_per_m_k": [0.655, 0.741, 0.81], "by_temperature_w_per_m_k": {"100 K": 0.363, "150 K": 0.496, "200 K": 0.596, "250 K": 0.673, "300 K": 0.735, "400 K": 0.827, "500 K": 0.89, "600 K": 0.935}}, "dielectric_response": {"method": "Perturbation theory in r²SCAN+rVV10 by our DFT code, on a shifted 2×2×2 mesh, with the ions' part from the harmonic modes at Γ. One soft mode can dominate that part in a cell.", "known_error": "These weren't themselves checked against measurements. In 356 oxide cells both constants were a median 2% above those of a method in VASP, whose static constant erred by about 25% against measured oxides. That one was 1.6 to 1.8 times too high for five of nine films with much La or Zr, and only 0.4 to 0.6 of the four highest measured constants, those of Nb₂O₅, SrTa₂O₆, LaLuO₃ and a bismuth borate.", "electronic_dielectric_constant": 2.28, "static_dielectric_constant": 4.81, "mean_born_charges_e": {"B": 2.16, "Mg": 2.06, "O": -1.55, "Si": 3.25}}, "notes_on_the_results": {"caution": ["In this cell, as last relaxed in r²SCAN+rVV10 by our DFT code, boron has only two neighbours within 2 Å at 1 of 28 sites. The learned potential's fast quench often leaves such atoms, which a real glass needn't have. In r²SCAN+rVV10, cells with them typically have a harmonic mode at 1,800 to 2,100 cm⁻¹, which cells without them lack."]}, "run_times": ["r²SCAN+rVV10 relaxation, perturbation theory with a field and Allen–Feldman sums in our DFT code (98 atoms): 362 s on 16 vCPUs (AMD EPYC)."]}